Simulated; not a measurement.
{"formula": "Zr3Co2PtAl3", "space_group": "P-62m", "property": "optical response and colour of a metal", "method": {"name": "r²SCAN", "program": "dft", "known_error": "In our tests on 21 metals, its reflectance near 633 nm missed the measured one by 4 percentage points in the median, but by 19 to 28 in copper, TiN and AuAl₂, and in an earlier test by 38 in VN."}, "notes": ["The spectrum is that of independent particles, without local fields or spin–orbit coupling. The free electrons' damping isn't calculated, but taken as 0.1 eV. The transitions between bands are smeared by 0.1 eV, and their lifetimes, which would smooth peaks and dips, are left out.", "A reflectance is a flat surface's at normal incidence, and the colour is that of its mirror reflection in daylight. They and ε are means over polarisations. The film is free-standing and has that mean ε, and the sunlight is AM1.5G. The sphere is far smaller than the wavelength, and a value for a range is a mean over photon energy.", "These are the figures of the magnetic order that is given, and can change much with that order. The plasma energy and colour can be far off if the moments are false.", "The lowest plasmon is taken as the first energy at which ε₁ rises through zero with an ε₂ under 2, or under 5 if that zero is sharp. The strongest peak of energy loss can lie far higher. Over 8 eV ε₁ often grazes zero, so the plasmon can be many eV wide, and another zero could have counted. Its energy hasn't been tested against measurement.", "The remaining notes are on the crystal's structure and ground state.", "r²SCAN puts the magnetic metals Cr, Fe and Co too low in energy beside many of their compounds, so one that has been made can seem unstable, most of all where that element is among its competing phases.", "r²SCAN can give a metal moments that are too large, or that the real one lacks, and can choose the wrong order."], "values": {"unscreened_plasma_energy_of_free_electrons_eV": 2.7, "least_unscreened_plasma_energy_over_polarisations_eV": 1.8, "polarisation_of_plasmon_and_onset": "along c", "lowest_plasmon_eV": 16.84, "interband_onset_eV": null, "reflectance_percent": {"450 nm": 56, "550 nm": 60, "633 nm": 59, "650 nm": 60}, "permittivity_at_633_nm": {"ε1": 3.9, "ε2": 31}, "interband_ε2": {"0.5 eV": 38, "0.75 eV": 16, "1 eV": 22, "1.25 eV": 27, "1.5 eV": 31, "2 eV": 30, "3 eV": 15, "5 eV": 9.9}, "colour_CIELAB": {"L*": 81, "a*": -2, "b*": 3, "C*": 4}, "sunlight_absorbed_by_an_opaque_piece_percent": 44, "daylight_through_a_10_nm_film_percent": 15, "width_of_hyperbolic_range_eV": 0.0, "absorption_of_a_small_sphere_in_water_um2_per_um3": {"400 to 700 nm": 12, "700 to 1350 nm": 2.8}, "mean_interband_ε2_from_800_to_2500_nm": 25}, "structure": {"cell": {"a": 7.068, "c": 3.441}, "sites": [["Zr", "3f", 0.4091, 0, 0], ["Co", "2d", "1/3", "2/3", 0.5], ["Pt", "1a", 0, 0, 0], ["Al", "3g", 0.7352, 0, 0.5]], "relaxed_in": "r²SCAN", "starting_structure": "a calculated one from the Open Quantum Materials Database"}, "ground_state": {"method": "r²SCAN", "program": "dft", "energy_above_hull_meV_per_atom": 19, "magnetic_order": "antiferromagnetic"}, "notes_on_the_results": {"notes": ["The free electrons' plasma energy is 2.70 eV (1.8 across c and 3.9 along c). The plasmon is given for light polarised along c, where the crystal conducts best. That polarisation's ε₁ first rises through zero at 0.71 eV, but with an ε₂ of 14 that is too damped to count as a plasmon. The lowest zero that is sharp, or has little loss, is the plasmon at 16.84 eV.", "Up to 8 eV, the mean ε₂ of the transitions between bands has local peaks of 39 at 1.7 eV and 10 at 5.4 eV. For light polarised along c, the ε₂ of the transitions between bands is already over 1 at 0.3 eV, the lowest energy that is looked at, so no onset is given. A clear window, in which it stays under 1 just above the plasmon, is looked for only where the plasmon lies under 5 eV.", "Between 0.5 and 5 eV, a small sphere of it in water absorbs with its most prominent peak at 4.43 eV, where its cross-section for each volume is 53 μm² per μm³ and ε is −2.8 + 8.8i for the polarisation that absorbs most. The sphere's plasmon needs ε₁ near −3.5 and a small ε₂.", "From 2.40 eV to 3.19 eV, ε₁ is negative for one polarisation and positive for another, and that is the widest of several such stretches. But to count as hyperbolic it has to be larger in size than ε₂ in both, and no such range is 0.05 eV wide. Within that stretch it comes nearest at 3.04 eV, where ε is −3.3 + 14i across c and 3.9 + 19i along c."]}, "run_times": {"this_property": ["r²SCAN single point with independent-particle optics (9 atoms, 686 k-points, 125 bands, k·p interpolation between the k-points, spin-polarised): 68 s on 16 vCPUs (AMD EPYC)."]}}